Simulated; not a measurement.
{"formula": "Ba2SrBi2", "space_group": "P4/mbm", "property": "relaxed structure and formation energy", "method": {"name": "r²SCAN+rVV10", "program": "dft"}, "notes": ["A learned potential took the relaxation's first steps, and DFT finished it. No distortion of lower symmetry was looked for, except any that an order of spins or orbitals brings, so the crystal may be unstable against one.", "The hull is built from a list of measured and predicted phases of these elements, in the same method. Most of those were relaxed by a learned potential and then loosely by DFT, which in a few left the potential's cell as it was.", "Without spin–orbit coupling, which lowers free atoms of Tl, Pb, Bi and Po, the cohesive energy is too high.", "The formation energy is relative to bcc Ba, fcc Sr (ferromagnetic in r²SCAN+rVV10, unlike the real metal; the moments lower that metal by about 8 meV per Sr atom) and rhombohedral Bi."], "caution": "Some of these results are doubtful; see the notes after them.", "structure": {"cell": {"a": 9.402, "c": 4.71}, "sites": [["Ba", "4g", 0.132, 0.632, 0], ["Sr", "2b", 0, 0, 0.5], ["Bi", "4h", 0.3282, 0.8282, 0.5]], "relaxed_in": "r²SCAN+rVV10", "before_relaxation": {"source": "a calculated one from the Alexandria database", "space_group": "P4/mbm", "cell": {"a": 9.538, "c": 4.748}, "sites": [["Ba", "4g", 0.1345, 0.6345, 0], ["Sr", "2b", 0, 0, 0.5], ["Bi", "4h", 0.3297, 0.8297, 0.5]]}}, "values": {"formation_energy_eV_per_atom": -1.07, "energy_above_hull_meV_per_atom": 86, "cohesive_energy_eV_per_atom": 3.37, "band_gap_eV": 0.0, "states_at_fermi_level_per_eV_per_atom": 0.08, "unenhanced_sommerfeld_coefficient_mJ_per_K2_per_mol_of_atoms": 0.19, "density_g_per_cm3": 6.22, "volume_Å3_per_atom": 41.63, "magnetic_order": "none", "formation_energy_with_spin_orbit_eV_per_atom": -1.075, "band_gap_with_spin_orbit_eV": 0.0, "states_at_fermi_level_with_spin_orbit_per_eV_per_atom": 0.16, "dimensions_of_bonding": 3, "is_polar": false, "nearest_neighbours_Å": {"Sr–Bi": 3.48, "Ba–Ba": 3.51}, "neighbours": {"Ba": "1 Ba at 3.51 Å, 6 Bi (2 at 3.51 and 4 at 3.72 Å) and 4 Sr at 4.37 Å", "Sr": "4 Bi at 3.48 Å and 8 Ba at 4.37 Å", "Bi": "2 Sr at 3.48 Å and 6 Ba (2 at 3.51 and 4 at 3.72 Å)"}, "lowest_mixture_of_other_formulas": [{"formula": "Ba3Bi2", "space_group": "I-42d", "share_of_atoms": 0.667, "formation_energy_eV_per_atom": -1.177, "structure_is_by_analogy": true}, {"formula": "Sr3Bi2", "space_group": "R-3", "share_of_atoms": 0.333, "formation_energy_eV_per_atom": -1.116, "structure_is_by_analogy": true}], "energy_above_that_mixture_meV_per_atom": 86}, "notes_on_the_results": {"notes": ["The values with spin–orbit coupling rest on a further run, with no atom moved. All the others leave it out. The coupling's change in the states at the Fermi level is only rough, above all near a band's edge, since its tetrahedra aren't corrected for the bands' curvature. The states vary steeply with energy near the Fermi level, so their average can be far from the density at that level itself.", "The states at the Fermi level are averaged over about 0.1 eV. Its bands overlap so little that this average may be what gives it most of them, so they and the Sommerfeld coefficient are only rough.", "Another structure of this formula, one from Alexandria in space group Cmc2_1, lies 52 meV per atom below the crystal. That structure has a formation energy of −1.122 eV per atom and 45.6 Å³ per atom, and is listed with 10 atoms in its primitive cell. On its own mesh of k-points, that structure's gap is 1.1 eV in r²SCAN+rVV10.", "No moments survive from a start with parallel spins.", "It has no gap, as the valence and conduction bands overlap, by at least 0.06 eV.", "With spin–orbit coupling it has no gap, as the valence and conduction bands overlap by at least 0.15 eV. Without it there is none, as they overlap by at least 0.06 eV. The two overlaps come from different k-points, so a change in them needn't all be the coupling's.", "Its bands, in r²SCAN+rVV10, touch or overlap only slightly, and that functional can close a real gap."], "on_the_method": {"known_error": "On compounds with a large volume per atom in our tests, it missed measured formation enthalpies by 0.06 eV per atom and volumes by 1.7% on average. Its competing phases and elements may have used any of our builds. Put on one zero, their energies agreed within 0.13 meV per atom in nine of ten, but about one magnetic run in fifty ended in another state."}}, "run_times": {"relaxation_and_ground_state": ["The learned potential PET-MAD, first guess at the structure, which DFT may not use (10 atoms): 17 s on 4 vCPUs (AMD EPYC).", "r²SCAN+rVV10 single point, 3 runs (10 atoms): from 10 s (80 k-points, light settings) to 26 s (24 k-points, spin-polarised) on 4 vCPUs (Intel Xeon), summing to 51 s.", "r²SCAN+rVV10 relaxation, 3 runs (10 atoms): from 6 s (54 k-points, 6 steps) to 11 s (90 k-points, 4 steps) on 16 vCPUs, summing to 27 s.", "r²SCAN+rVV10 single point with band energies, 2 runs (10 atoms, 108 k-points): 7 s (bands at 77 k-points) and 20 s (bands at 192 k-points) on 16 vCPUs.", "r²SCAN+rVV10 single point with band energies, 2 runs (10 atoms, 108 k-points, bands at 17 k-points): 17 to 19 s each on 4 vCPUs (Intel Xeon).", "r²SCAN+rVV10 single point with density of states (10 atoms, 54 k-points, 432-point k-mesh for the density of states): 6 s on 16 vCPUs (AMD EPYC).", "r²SCAN+rVV10+SOC single point with density of states (10 atoms, 54 k-points, 432-point k-mesh for the density of states): 37 s on 16 vCPUs (Intel Xeon).", "r²SCAN+rVV10+SOC single point with band energies (10 atoms, 54 k-points, bands at 12 k-points): 27 s on 16 vCPUs (Intel Xeon).", "Together these used 40 vCPU-minutes."]}}